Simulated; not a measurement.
{"formula": "CaAs2O6", "space_group": "P-31m", "property": "point defect", "of": {"defect": "As vacancy"}, "method": {"name": "r²SCAN supercell at one k-point, searched from several starting structures in PBEsol, corrected for its size, and set against HSE06's band edges", "program": "VASP 6.6.1, with our DFT code for the band edges and the permittivity, our DFT code for the search for higher spins, and pydefect 0.10.1 for the correction", "known_error": "This sort of defect wasn't checked systematically, but donors' levels deeper than 0.1 eV were 0.4 eV from measured ones on average, and anion vacancies' 0.6 eV, and localised holes were up to 0.8 eV too deep; formation energies were 0.5 eV off for Schottky and Frenkel pairs, nearly all in halides, and a like calculation of neutral oxygen vacancies was 0.8 eV off."}, "notes": ["Charges from +3 to −5 were calculated, in a supercell of 72 atoms whose images lie 9.7 Å apart. There, at one mean-value k-point, away from Γ, VASP relaxed 72 defect structures with PBEsol, and then, with r²SCAN, the best at each charge that the defect held. A relaxation stops, often at its first step in the second functional, once it is predicted to gain under 4 meV more in the first or 8 meV in the second, and that gain is counted. One that runs out of steps may have up to 50 meV left. The size correction (after Kumagai and Oba) uses a static permittivity of 7.0 to 11.1 by axis.", "The remaining notes are on the crystal's structure and ground state.", "The gap in r²SCAN is typically 20 to 30% too narrow, by our tests."], "caution": "Some of these results are doubtful; see the notes after them.", "structure": {"cell": {"a": 4.841, "c": 5.098}, "sites": [["Ca", "1a", 0, 0, 0], ["As", "2d", "1/3", "2/3", 0.5], ["O", "6k", 0.3769, 0, 0.2981]], "relaxed_in": "r²SCAN", "starting_structure": "a calculated one from the Materials Project"}, "values": {"host_band_gap_eV": 5.71, "stable_charges": null, "transition_levels": [{"charges": "+3/+2", "above_valence_band_eV": null, "below_conduction_band_eV": null}, {"charges": "+2/+1", "above_valence_band_eV": 0.6, "below_conduction_band_eV": 5.11}, {"charges": "+1/0", "above_valence_band_eV": 1.47, "below_conduction_band_eV": 4.24}, {"charges": "0/-1", "above_valence_band_eV": null, "below_conduction_band_eV": null}, {"charges": "-1/-2", "above_valence_band_eV": 3.84, "below_conduction_band_eV": 1.87}, {"charges": "-2/-3", "above_valence_band_eV": 4.0, "below_conduction_band_eV": 1.71}, {"charges": "-3/-4", "above_valence_band_eV": null, "below_conduction_band_eV": null}, {"charges": "-4/-5", "above_valence_band_eV": 5.49, "below_conduction_band_eV": 0.22, "kind": "hole localised at the defect"}], "formation_energy_with_fermi_level_at_valence_band_top_eV": {"+3": null, "+2": 6.07, "+1": 6.67, "0": null, "-1": 10.97, "-2": 14.81, "-3": 18.81, "-4": 23.02, "-5": 28.5}, "formation_energy_with_fermi_level_in_mid_gap_eV": null, "growth_for_these_energies": {"favours_the_defect": "most", "chemical_potentials_from_elements_at_0_K_eV": {"As": -2.14}, "in_equilibrium_with": ["O₂ gas at 1000 K and 1 bar", "solid Ca₂As₂O₇ (structure by analogy)"]}, "opposite_growth": {"chemical_potentials_from_elements_at_0_K_eV": {"As": -0.57}, "in_equilibrium_with": ["solid Ca₂As₂O₇ (structure by analogy)", "solid As₂O₃ from the Materials Project"], "adds_to_formation_energy_eV": 1.56}, "unpaired_electrons": {"+3": null, "+2": null, "+1": 2, "0": null, "-1": 0, "-2": 1, "-3": 0, "-4": 1, "-5": 0}}, "ground_state": {"method": "r²SCAN", "program": "our DFT code", "energy_above_hull_meV_per_atom": 0, "magnetic_order": "none"}, "notes_on_the_results": {"notes": ["Aligned by the mean electrostatic potential, HSE06's valence-band top lies 0.85 eV below r²SCAN's, and its conduction-band bottom 0.41 eV above r²SCAN's, whose gap is 4.45 eV with the supercell's settings. Unless it is said below, a deep level stays put while those edges move, so its depth changes by that edge's shift.", "The level (−3/−4) isn't settled, since if the localised hole comes out too deep, it comes out too near the valence band. The crossing (−3/−5) doesn't depend on that, and lies 4.85 eV above the valence-band top. At the level (−4/−5) the hole is localised on a single O (one with 1 As and 1 Ca neighbours). Its energy is taken from the orbital that it empties, in the distorted cell with that orbital filled, since r²SCAN would spread it out, and moves with the valence-band top from r²SCAN to HSE06.", "At a charge of −5, its 6 nearest O (at first 1.84 Å away) move about 0.25 Å outwards. At a charge of −3, its 6 nearest O (at first 1.84 Å away) move by up to 0.5 Å outwards and 0.2 Å inwards, and two O have formed a bond of 1.48 Å. At a charge of −2, with one unpaired electron and 88% of the atoms' spin on four O, its 6 nearest O (at first 1.84 Å away) move by up to 0.5 Å outwards and 0.3 Å inwards, and two O have formed a bond of 1.43 Å. At a charge of −1, one O atom nearby moves 1.5 Å, and then has 2 O at 1.44 to 1.50 Å. At a charge of 0, with one unpaired electron and 80% of the atoms' spin on two O, one O atom nearby moves 1.4 Å, and then has 2 O at 1.30 to 1.42 Å, while one other O atom moves 0.7 Å. At a charge of −4 the defect has the localised hole. 72% of its orbital is on one O, with 14% on another O nearby. The first O's bond to As, of 1.69 Å, lengthens by 0.08 Å, and its bond to Ca, of 2.12 Å, lengthens by 0.14 Å.", "Where a closed shell's last filled and first empty orbitals lay close in energy and were at least partly localised, our DFT code relaxed it in r²SCAN both without spin and as a triplet. For the charge of +1, where they lay 0.93 eV apart, the triplet was then relaxed in VASP too, and there it lies 0.29 eV lower than the closed shell, and so takes its place. No state with opposed spins and no net moment was sought.", "At a charge of −3 or above, the vacancy's holes can bond the anions around it in many ways. So further starting structures brought those anions together, or moved one towards the empty site. The most promising new structures, if any, were also relaxed in r²SCAN, and count where it finds them clearly lower. A still lower one isn't ruled out. The spin isn't settled, since with no unpaired electrons the charge of +3 lies only about 0.10 eV higher than with two; and with one unpaired electron the charge of +2 lies only about 0.01 eV higher than with three. At a charge of −5 the correction for the cell's size is 7.4 eV. It takes the charge as a point, and hasn't been tested here at so high a charge, so what rests on that state is less sure than usual.", "This method gives each carrier all of its band edge's move from r²SCAN to HSE06, or none of it, though a carrier may really take a part. Carriers that several atoms near the defect share are given none, which may leave the calculated state too low at a charge of +3, +2, +1 and −2. So the energy at a charge of +3 turns on that, and isn't settled. That leaves the list of stable charges and the level (+3/+2) unsettled.", "By this method a hole also traps itself in the perfect crystal, by 0.88 eV, so no more than the rest of its depth binds it to the defect.", "These numbers aren't settled, and are only for information. With the Fermi level at the valence-band top, the formation energy came out at 5.63 eV at a charge of +3. Counted from the valence-band top, the runs put the level (+3/+2) at 0.44 eV and the level (−3/−4) at 4.21 eV.", "O₂ is taken as no richer than at 1000 K and 1 bar, and all else is at 0 K. With the Fermi level near enough to the conduction-band bottom its energy is below zero, so it would form until it had pushed the Fermi level back.", "The size correction reaches 7.4 eV, so the energy at a charge of −3 and −5 is less sure. The level (+2/+1) lies inside r²SCAN's own valence band, and would leave the gap if it moved with that edge to HSE06's. By this method, the last hole at a charge of +3 and +2 is bound hardly more deeply, if at all, than one that traps itself in the perfect crystal, which gains 0.88 eV with its self-interaction avoided. So it may belong or pass to the host, and those charges may not be stable. By this method, the last electron at a charge of −5 is bound hardly more deeply, if at all, than one that traps itself in the perfect crystal, which gains 0.44 eV with its self-interaction avoided. So it may belong or pass to the host, and that charge may not be stable. The charges −2 and −3 are stable by 0.10 eV at most, which is within this method's error, so they may not all be stable. Its structure at a charge of +3, +2 and +1 isn't described here, and may differ by bonds that are broken or made. Each charge's spin was chosen at a k-point that splits degenerate levels, and in PBEsol unless another came close there or a triplet was run as above, so a higher one may be the true one. Only the nearest neighbours are listed, so longer bonds may be left out. HSE06 often makes so wide a gap too narrow, by a few tenths of an eV or, in the widest, by over 2 eV, so levels may lie further from one edge or both than is given, and one just inside the true gap may be missed. The edges' error also passes into the formation energies of charged states, and of those with a shallow or localised carrier.", "At some charges this defect may be lower with a carrier that traps itself beside it, since such a trap wasn't sought at every charge. So the values that this is likeliest to change aren't given, and the others are for the structures that were found."]}, "run_times": {"this_property": ["Our DFT code, r²SCAN single point (9 atoms, 5×5×5 k-mesh): 6 s on 4 vCPUs (AMD EPYC).", "Our DFT code, HSE06 single point with band energies (9 atoms, 4×4×4 k-mesh, bands at 4 k-points): 21 s on 16 vCPUs (AMD EPYC).", "Our DFT code, r²SCAN single point with band energies (9 atoms, 6×6×6 k-mesh, bands at 4 k-points): 7 s on 4 vCPUs (AMD EPYC).", "Our DFT code, r²SCAN DFPT Γ-point phonons, permittivity and Born charges with their ground state (9 atoms, 5×5×5 k-mesh, further k-points of its own for the field's response): 11 s on 16 vCPUs (AMD EPYC).", "pydefect, finite-size charge corrections, 92 runs: 2 to 6 s each on 4 vCPUs, summing to 4.3 min.", "Our DFT code, r²SCAN relaxation of a supercell's atoms, to compare its spins, 2 runs (71 atoms, 1 k-point): 89 s (5 steps) and 5.0 min (spin-polarised, 8 steps) on 4 vCPUs (Intel Xeon).", "Its runs, timed or not, include those on the perfect crystal, and any on an element, but not those behind its hull of competing phases."]}}